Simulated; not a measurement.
{"formula": "NiCu2Sn4", "space_group": "C2/m", "property": "optical response and colour of a metal", "method": {"name": "r²SCAN", "program": "dft", "known_error": "In our tests on 21 metals, its reflectance near 633 nm missed the measured one by 4 percentage points in the median, but by 19 to 28 in copper, TiN and AuAl₂, and in an earlier test by 38 in VN."}, "notes": ["The spectrum is that of independent particles, without local fields or spin–orbit coupling. The free electrons' damping isn't calculated, but taken as 0.1 eV. The transitions between bands are smeared by 0.1 eV, and their lifetimes, which would smooth peaks and dips, are left out.", "A reflectance is a flat surface's at normal incidence, and the colour is that of its mirror reflection in daylight. They and ε are means over polarisations. The film is free-standing and has that mean ε, and the sunlight is AM1.5G. The sphere is far smaller than the wavelength, and a value for a range is a mean over photon energy.", "r²SCAN puts the filled d bands of Cu too high, so any transitions from them begin too low, in a true metal by some tenths of an eV.", "The lowest plasmon is taken as the first energy at which ε₁ rises through zero with an ε₂ under 2, or under 5 if that zero is sharp. The strongest peak of energy loss can lie far higher. Over 8 eV ε₁ often grazes zero, so the plasmon can be many eV wide, and another zero could have counted. Its energy hasn't been tested against measurement.", "The remaining notes are on the crystal's structure and ground state.", "r²SCAN puts grey tin, the reference for Sn, about 0.1 eV per atom too far below white tin, the metal (against the real difference in Mehl et al., arXiv:2010.07168). So a metal's formation energy can be about 0.1 eV too high for each Sn atom, as our fit to measured intermetallics also finds, with a wide scatter. That changes its energy above the hull only where elemental Sn is a competing phase."], "values": {"unscreened_plasma_energy_of_free_electrons_eV": 6.18, "least_unscreened_plasma_energy_over_polarisations_eV": 5.72, "polarisation_of_plasmon_and_onset": "in the direction in which the crystal conducts best", "lowest_plasmon_eV": 14.54, "interband_onset_eV": null, "reflectance_percent": {"450 nm": 67, "550 nm": 66, "633 nm": 69, "650 nm": 69}, "permittivity_at_633_nm": {"ε1": -14, "ε2": 28}, "interband_ε2": {"0.5 eV": 68, "0.75 eV": 55, "1 eV": 49, "1.25 eV": 44, "1.5 eV": 41, "2 eV": 27, "3 eV": 15, "5 eV": 6.7}, "plasmonic_quality_−ε1/ε2_at_633_nm": 0.48, "colour_CIELAB": {"L*": 86, "a*": 1, "b*": 0, "C*": 1}, "sunlight_absorbed_by_an_opaque_piece_percent": 29, "daylight_through_a_10_nm_film_percent": 16, "width_of_hyperbolic_range_eV": 0.0, "absorption_of_a_small_sphere_in_water_um2_per_um3": {"400 to 700 nm": 11, "700 to 1350 nm": 3.1}, "mean_interband_ε2_from_800_to_2500_nm": 50}, "structure": {"cell": {"a": 12.363, "b": 4.137, "c": 5.373, "beta": 105.42}, "sites": [["Ni", "2a", 0, 0, 0], ["Cu", "4i", 0.2154, 0, 0.3483], ["Sn", "4i", 0.1711, 0, 0.8229], ["Sn", "4i", 0.4384, 0, 0.6994]], "relaxed_in": "r²SCAN", "starting_structure": "a calculated one from the Alexandria database"}, "ground_state": {"method": "r²SCAN", "program": "dft", "energy_above_hull_meV_per_atom": 52, "magnetic_order": "none"}, "notes_on_the_results": {"notes": ["The free electrons' plasma energy is 6.18 eV (6.5 along b, 6.3 perpendicular to the ab plane and 5.7 along a). The plasmon is given for light polarised in the direction in which the crystal conducts best. With the transitions between bands, the lowest plasmon lies at 14.54 eV, where that polarisation's ε₁ rises through zero and ε₂, with the free electrons' part, is 0.51.", "For light polarised in the direction in which the crystal conducts best, the ε₂ of the transitions between bands is already over 1 at 0.3 eV, the lowest energy that is looked at, so no onset is given. A clear window, in which it stays under 1 just above the plasmon, is looked for only where the plasmon lies under 5 eV.", "At 633 nm, depending on the polarisation, the reflectance runs from 66 to 71%, a contrast of 5 points.", "The absorption of a small sphere of it in water has no strong, clear peak between 0.5 and 5 eV, but rises to 69 μm² per μm³ by 5 eV. The sphere's plasmon needs ε₁ near −3.5 and a small ε₂."]}, "run_times": {"this_property": ["r²SCAN single point with independent-particle optics (7 atoms, 450 k-points, 102 bands, k·p interpolation between the k-points): 2.4 min on 4 vCPUs (AMD EPYC)."]}}